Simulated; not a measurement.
{"formula": "Y2Au6Zn", "space_group": "P-3m1", "property": "optical response and colour of a metal", "method": {"name": "r²SCAN", "program": "dft", "known_error": "In our tests on 21 metals, its reflectance near 633 nm missed the measured one by 4 percentage points in the median, but by 19 to 28 in copper, TiN and AuAl₂, and in an earlier test by 38 in VN."}, "notes": ["The spectrum is that of independent particles, without local fields or spin–orbit coupling. The free electrons' damping isn't calculated, but taken as 0.1 eV. The transitions between bands are smeared by 0.1 eV, and their lifetimes, which would smooth peaks and dips, are left out.", "A reflectance is a flat surface's at normal incidence, and the colour is that of its mirror reflection in daylight. They and ε are means over polarisations. The film is free-standing and has that mean ε, and the sunlight is AM1.5G. The sphere is far smaller than the wavelength, and a value for a range is a mean over photon energy.", "r²SCAN puts the filled d bands of Au too high, so any transitions from them begin too low, in a true metal by some tenths of an eV.", "The lowest plasmon is taken as the first energy at which ε₁ rises through zero with an ε₂ under 2, or under 5 if that zero is sharp. The strongest peak of energy loss can lie far higher. Over 8 eV ε₁ often grazes zero, so the plasmon can be many eV wide, and another zero could have counted. Its energy hasn't been tested against measurement."], "values": {"unscreened_plasma_energy_of_free_electrons_eV": 5.15, "least_unscreened_plasma_energy_over_polarisations_eV": 4.91, "polarisation_of_plasmon_and_onset": "none, as they are those of the mean ε", "lowest_plasmon_eV": 11.17, "interband_onset_eV": null, "reflectance_percent": {"450 nm": 62, "550 nm": 71, "633 nm": 73, "650 nm": 73}, "permittivity_at_633_nm": {"ε1": -15, "ε2": 14}, "interband_ε2": {"0.5 eV": 84, "0.75 eV": 72, "1 eV": 44, "1.25 eV": 31, "1.5 eV": 24, "2 eV": 13, "3 eV": 4.0, "5 eV": 8.2}, "plasmonic_quality_−ε1/ε2_at_633_nm": 1.1, "colour_CIELAB": {"L*": 88, "a*": -3, "b*": 8, "C*": 9}, "sunlight_absorbed_by_an_opaque_piece_percent": 29, "daylight_through_a_10_nm_film_percent": 33, "width_of_hyperbolic_range_eV": 0.0, "absorption_of_a_small_sphere_in_water_um2_per_um3": {"400 to 700 nm": 31, "700 to 1350 nm": 3.7}, "mean_interband_ε2_from_800_to_2500_nm": 49}, "structure": {"cell": {"a": 6.223, "c": 5.364}, "sites": [["Y", "2d", "1/3", "2/3", 0.1783], ["Au", "6i", 0.1816, 0.8184, 0.6931], ["Zn", "1a", 0, 0, 0]], "relaxed_in": "r²SCAN", "starting_structure": "a calculated one from the Alexandria database"}, "ground_state": {"method": "r²SCAN", "program": "dft", "energy_above_hull_meV_per_atom": 67, "magnetic_order": "none"}, "notes_on_the_results": {"notes": ["The free electrons' plasma energy is 5.15 eV (5.3 across c and 4.9 along c). The mean ε₁ first rises through zero at 3.17 eV, but with an ε₂ of 4.7 that is too damped to count as a plasmon. With such a loss a zero counts only if its width is under a fifth of its energy, and this one's width is 1.05 eV. The lowest zero that is sharp, or has little loss, is the plasmon at 11.17 eV.", "Up to 8 eV, the mean ε₂ of the transitions between bands has a local peak of 9.0 at 4.7 eV. It is already over 1 at 0.3 eV, the lowest energy that is looked at, so no onset is given. A clear window, in which it stays under 1 just above the plasmon, is looked for only where the plasmon lies under 5 eV.", "At 633 nm, by axis, ε is −18 + 14i across c and −9.8 + 15i along c. Depending on the polarisation, it reflects 77% across c and 65% along c, a contrast of 12 points.", "Between 0.5 and 5 eV, a small sphere of it in water absorbs with its most prominent peak at 2.94 eV, where its cross-section for each volume is 76 μm² per μm³ and ε is −3.2 + 3.7i for the polarisation that absorbs most. The sphere's plasmon needs ε₁ near −3.5 and a small ε₂.", "From 6.87 eV to 7.27 eV, ε₁ is negative for one polarisation and positive for another. But to count as hyperbolic it has to be larger in size than ε₂ in both, and no such range is 0.05 eV wide. Within that stretch it comes nearest at 7.16 eV, where ε is −1.0 + 2.9i across c and 0.76 + 4.7i along c."]}, "run_times": {"this_property": ["r²SCAN single point with independent-particle optics (9 atoms, 384 k-points, 139 bands, k·p interpolation between the k-points): 2.4 min on 4 vCPUs (Intel Xeon)."]}}